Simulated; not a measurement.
{"formula": "AgRuF7", "space_group": "P2_1/c", "property": "band gap", "method": {"name": "HSE06, without phonons or spin–orbit coupling", "program": "dft", "known_error": "In our one test on a magnet of a 4d or 5d metal HSE06's gap was about 2 eV wider than the measured one, and in 44 magnetic insulators of 3d metals it missed by 0.7 eV on average."}, "notes": ["Excitations within a partly filled d shell can absorb light far below this gap.", "Coordinates of k are in the reciprocal axes of the conventional cell.", "The remaining notes are on the crystal's structure and ground state.", "A non-collinear magnetic order, of which none was calculated, may be lower.", "r²SCAN+rVV10 can choose the wrong magnetic order, or give one to a crystal that really has none."], "caution": "The crystal's structure or ground state is in some doubt; see the notes after the results.", "values": {"band_gap_eV": 2.67, "gap_type": "direct", "valence_top_at": "zone-boundary point k = (0, 0.5, 0)", "conduction_bottom_at": "zone-boundary point k = (0, 0.5, 0)", "least_direct_gap_eV": 2.67}, "structure": {"cell": {"a": 8.362, "b": 5.349, "c": 11.865, "beta": 112.99}, "sites": [["Ag", "4e", 0.1552, 0.1882, 0.2215], ["Ru", "4e", 0.2868, 0.6943, 0.0563], ["F", "4e", 0.0251, 0.6212, 0.7349], ["F", "4e", 0.0486, 0.7438, 0.4973], ["F", "4e", 0.2741, 0.5267, 0.1957], ["F", "4e", 0.2443, 0.1023, 0.4713], ["F", "4e", 0.3238, -0.0036, 0.1491], ["F", "4e", 0.3053, 0.6311, 0.4294], ["F", "4e", 0.4761, 0.1359, 0.3781]], "relaxed_in": "r²SCAN+rVV10", "starting_structure": "a measured one from the Crystallography Open Database"}, "ground_state": {"method": "r²SCAN+rVV10", "program": "dft", "energy_above_hull_meV_per_atom": 0, "band_gap_eV": 0.84, "magnetic_order": "antiferromagnetic"}, "notes_on_the_results": {"notes": ["The remaining notes are on the crystal's structure and ground state.", "Its volume ends 6% smaller than in the measured structure from which it began. The calculation leaves out thermal and zero-point expansion.", "The ground state leaves out spin–orbit coupling, which is strong on Ru, and can change or remove the moments, and with them the order and any gap."]}, "run_times": {"this_property": ["HSE06 single point with band energies (36 atoms, 18 k-points, bands at 7 k-points, spin-polarised): 2.6 min on 32 vCPUs (AMD EPYC)."]}}